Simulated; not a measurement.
{"formula": "BaAg2MgV2O8", "space_group": "P-3", "property": "Seebeck coefficient against doping and temperature", "of": {"carriers": "electrons"}, "method": {"name": "Boltzmann equation at a constant relaxation time, on r²SCAN's bands with spin–orbit coupling", "program": "The DFT code and BoltzTraP2 26.3.1"}, "notes": ["BoltzTraP2 interpolated the bands from 222 k-points that symmetry leaves distinct, and misses further points near the edges by about 1 meV.", "Each mass is that of one parabolic band with as many electrons and the same conductivity or Seebeck coefficient.", "The values without an axis are for grains of all orientations side by side.", "While one sign of carrier conducts, the coefficient depends on how the relaxation time changes with energy, and not on its length. The second set of values has scattering in proportion to the density of states, which in doped crystals missed measurements by more, nearly always falling short, and sometimes had the wrong sign.", "Doping only moves the Fermi level in the static crystal's bands, which is crude at 10²¹ per cm³. Phonon drag and polarons are left out, and whether the crystal can be so doped or so heated isn't calculated.", "The remaining notes are on the crystal's structure and ground state.", "r²SCAN puts Cu's and Ag's filled d levels too high, so such a compound's gap is typically 0.8 to 1.5 eV too narrow, and can close."], "caution": "Some of these results are doubtful; see the notes after them.", "values": {"net_doping_per_cm3": [1e+18, 1e+19, 1e+20, 1e+21], "seebeck_coefficient_microvolt_per_K": {"300 K": [-786, -588, -390, -199], "600 K": [-871, -673, -474, -278], "900 K": [-908, -710, -512, -314]}, "seebeck_coefficient_with_scattering_by_density_of_states_microvolt_per_K": {"300 K": [-719, -521, -324, -133], "600 K": [-862, -666, -469, -280], "900 K": [-1026, -831, -633, -443]}, "seebeck_coefficient_by_axis_microvolt_per_K": {"a": {"300 K": [-788, -590, -392, -201], "600 K": [-870, -672, -474, -277], "900 K": [-908, -710, -512, -314]}, "c": {"300 K": [-782, -583, -386, -196], "600 K": [-873, -674, -476, -280], "900 K": [-908, -710, -511, -313]}}, "conductivity_over_relaxation_time_1e18_per_ohm_m_s": {"300 K": [0.0031, 0.031, 0.31, 2.7], "600 K": [0.0015, 0.015, 0.15, 1.4], "900 K": [0.001, 0.01, 0.1, 1.0]}, "conductivity_over_relaxation_time_by_axis_1e18_per_ohm_m_s": {"a": {"300 K": [0.0033, 0.033, 0.33, 2.9], "600 K": [0.0016, 0.016, 0.16, 1.5], "900 K": [0.0011, 0.011, 0.11, 1.1]}, "c": {"300 K": [0.0027, 0.027, 0.27, 2.3], "600 K": [0.0013, 0.013, 0.13, 1.2], "900 K": [0.00091, 0.0091, 0.091, 0.88]}}, "fermi_level_above_the_conduction_band_bottom_eV": {"300 K": [-0.18, -0.12, -0.06, 0.0], "600 K": [-0.44, -0.32, -0.2, -0.08], "900 K": [-0.7, -0.52, -0.34, -0.16]}, "conductivity_mass_in_electron_masses": {"300 K": [9.0, 9.0, 9.2, 11], "600 K": [19, 19, 19, 20], "900 K": [27, 27, 27, 28]}, "seebeck_mass_in_electron_masses": {"300 K": [9.7, 9.7, 9.7, 9.5], "600 K": [9.3, 9.3, 9.3, 9.2], "900 K": [8.3, 8.3, 8.3, 8.2]}, "highest_power_factor_over_relaxation_time_1e10_W_per_m_K2_s": {"300 K": 11, "600 K": 11, "900 K": 9.9}, "doping_at_that_power_factor_per_cm3": {"300 K": 1e+21, "600 K": 1e+21, "900 K": 1e+21}, "seebeck_coefficient_at_that_power_factor_microvolt_per_K": {"300 K": -199, "600 K": -278, "900 K": -314}, "gap_of_these_bands_eV": 3.22}, "structure": {"cell": {"a": 5.509, "c": 7.215}, "sites": [["Ag", "2d", "1/3", "2/3", 0.3175], ["Ba", "1a", 0, 0, 0], ["Mg", "1b", 0, 0, 0.5], ["V", "2d", "1/3", "2/3", 0.7489], ["O", "2d", "1/3", "2/3", 0.9815], ["O", "6g", 0.0897, 0.3331, 0.6757]], "relaxed_in": "r²SCAN", "starting_structure": "a calculated one from the Materials Cloud three-dimensional crystals database, as copied in the data set Massive Atomic Diversity"}, "ground_state": {"method": "r²SCAN", "program": "dft", "energy_above_hull_meV_per_atom": 0, "magnetic_order": "none"}, "notes_on_the_results": {"notes": ["The electrons are so heavy that they may hop rather than move in bands, which the calculation assumes.", "The bands have a gap of 3.22 eV, against a gap of 3.26 eV without spin–orbit coupling.", "Within 0.3 eV of their bottom, the conduction bands have minima at L (3 valleys), at Γ (one valley, 0.05 eV higher), at L (one valley, 0.08 eV higher), at a point near k = (0.67, −0.33, 0.33) (2 valleys, 0.12 eV higher) and further off at other points. Here k is in the reciprocal axes of the conventional cell. Valleys with a barrier of under 15 meV between them count as one.", "The highest power factor is sought among the dopings of 10¹⁷ to 10²¹ per cm³ that give the coefficient the carriers' own sign, and leave the Fermi level within 0.5 eV of the gap. At 300, 600 and 900 K it is still rising at one of those limits."], "on_the_method": {"known_error": "In our only tests with gaps over 1 eV in r²SCAN, on three oxides and TiCoSb, whose gaps reach 2.2 eV, it fell short of all 14 measured coefficients, typically by a third."}}, "run_times": {"this_property": ["r²SCAN+SOC single point with band energies, 3 runs (14 atoms, 4×4×4 k-mesh): from 13 s (bands at 20 k-points) to 60 s (bands at 192 k-points) on 16 vCPUs (AMD EPYC), summing to 92 s.", "BoltzTraP2, band interpolation and Boltzmann transport (14 atoms, 15 bands, 222 irreducible k-points): 7 s on 4 vCPUs (Intel Xeon).", "BoltzTraP2, band interpolation and search for valleys (14 atoms, 15 bands, 222 irreducible k-points): 3 s on 4 vCPUs (Intel Xeon).", "Together these used 25 vCPU-minutes."]}}